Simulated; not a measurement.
{"material": "amorphous ZrO₂", "defect": "holes trapped by the film itself, singly and as a closed-shell pair", "method": "These results are calculated by density functional theory, in the hybrid HSE06 unless a key names another functional. The film is modelled by 6 periodic cells, with no surface, which were chosen from 12 for a low energy and a wide gap. First the learned potential PET-MAD-S 1.6 quenched them from the melt at about 70 K/ps, with springs to keep hot anions from pairing. r²SCAN then aged each by keeping whichever of over 100 local disturbances lowered it, and r²SCAN+rVV10 relaxed it to zero stress. Plain r²SCAN then relaxed its atoms once more. Each site is one cell, with the deepest trap that was found in it at each charge. A pair can lie elsewhere than a single carrier, or switch several bonds, so U needn't be one trap's. Our plane-wave PAW DFT code relaxed each charge at fixed volume and spin, first in r²SCAN (500 eV) from distorted starts and from the neighbouring charges' structures, and then in HSE06 (450 eV) from the best of those, at Γ. Spin–orbit coupling and zero-point motion are left out. Charged cells have Kumagai and Oba's correction, and vertical levels that of Gake et al., both in our own code, with the film's dielectric constants from perturbation theory in r²SCAN, at Γ in one to three of its cells.", "known_error": "In our tests, mostly on vacancies, H and main-group guests in oxides and nitrides, a site's thermodynamic level in HSE06 moved by 0.05 eV in VASP at the same structures (root mean square), by 0.2 in a cell four times as large, and by 0.2 with 60% more starts, which moved a mean of six sites by 0.1. Most hardly moved, and a few by 1 eV or more. Those starts moved HSE06's vertical levels by 0.4 eV, and formation energies in both HSE06 and r²SCAN by 0.2, apart from two sites in Si₃N₄. Where we compared them, HSE06's gaps of such cells lay from about 1.5 eV under measured ones (SiO₂ and AlN) to about 1 over (Nb₂O₅), so whether a level near an edge is in a real film's gap isn't settled.", "check_against_measurements": "In HSE06, eleven vertical levels in amorphous oxides were 0.9 eV from measured absorption, photoemission and detrapping energies (root mean square), which misses our bar of 0.6, though an absorption also has the attraction that these leave out. The error in a change was 1.2 eV, against 2.1 for predicting none. HSE06's thermodynamic levels in two silicate glasses failed against redox potentials in melts: under 80% of pairs were in order, and changes were worse than predicting none. A melt compensates each charge and these cells don't, and the errors follow the defect's charge, by about 1 eV for each unit.", "definitions": "A level is the Fermi level at which two relaxed charges are equal in energy, whatever barrier lies between them. A vertical level keeps the atoms of its first charge, and has no attraction between electron and hole. Each method's edges are its own highest filled and lowest empty levels of the same cell with nothing added. They can be tail states, and they and the film's own traps can lie on the miscoordinated atoms that a fast quench leaves. U is the level at which a charge gains an electron less that at which it loses one. A carrier counts as spread if under about half of it lies in a sphere of 15 atoms' volume. So small a cell can't hold a shallow, hydrogen-like state. A state with no unpaired electron is spin-restricted. Each method has its own state of each charge, which is the lowest that it found, except that one with a spread carrier has to be 0.7 eV lower to count. Charges that weren't tried can be lower, as the film itself can trap further carriers. A bond is any contact within 0.45 Å of the covalent radii's sum that no third atom bridges at over 80°. An atom's spin or share is that in its Voronoi cell.", "charges_tried": ["+2", "+1", "0"], "site": "2 of 6", "the_host_cells_atoms_by_number_of_bonds_in_r2scan": {"O": {"2": 3, "3": 43, "4": 26}, "Zr": {"5": 1, "6": 15, "7": 16, "8": 4}}, "structure_before_relaxing_made_from_the_r2scan_host": {"lattice_angstrom": [[10.861, 0.151, -0.11], [0.15, 10.76, 0.045], [-0.113, 0.045, 11.464]], "positions_angstrom": {"O1": [0.73, 4.31, 7.29], "O2": [6.19, 6.11, 2.67], "O3": [8.78, 1.59, 7.95], "O4": [4.35, 8.71, 2.46], "O5": [4.2, 3.57, 3.59], "O6": [9.13, 3.8, 9.23], "O7": [7.6, 9.47, 9.8], "O8": [1.07, 7.69, 3.89], "O9": [5.86, 8.81, 6.15], "O10": [7.68, 1.45, 10.52], "O11": [7.83, 4.8, 4.19], "O12": [6.76, 4.52, 10.33], "O13": [4.13, 9.44, 11.27], "O14": [4.54, 1.29, 11.32], "O15": [1.92, 7.58, 10.97], "O16": [0.41, 2.26, 9.18], "O17": [2.06, 2.89, 0.31], "O18": [6.11, 3.83, 1.19], "O19": [1.89, 5.22, 5.14], "O20": [6.24, 3.5, 5.52], "O21": [0.19, 0.56, 0.43], "O22": [4.6, 7.07, 7.99], "O23": [7.41, 7.14, 4.8], "O24": [0.77, 10.2, 3.79], "O25": [3.66, 10.44, 4.67], "O26": [0.07, 10.2, 6.84], "O27": [3.08, 10.4, 7.68], "O28": [3.69, 4.33, 6.91], "O29": [3.76, 1.9, 5.94], "O30": [10.2, -0.07, 9.42], "O31": [2.92, 2.02, 8.66], "O32": [1.68, 2.32, 4.25], "O33": [6.6, 6.89, 9.81], "O34": [0.8, 1.76, 6.66], "O35": [5.22, 6.02, 5.3], "O36": [10.17, 5.62, 4.28], "O37": [10.24, 1.79, 2.98], "O38": [8.07, 9.63, 7.39], "O39": [2.84, 6.3, 2.16], "O40": [9.06, 10.29, 1.9], "O41": [8.75, 6.04, 10.92], "O42": [6.71, 9.46, 3.83], "O43": [2.85, 5.44, 9.22], "O44": [2.15, 10.86, 10.16], "O45": [7.63, 2.49, 3.04], "O46": [9.8, 7.99, 6.16], "O47": [0.65, 5.04, 10.47], "O48": [8.58, 4.92, 1.79], "O49": [0.96, 8.74, 9.03], "O50": [7.55, 6.92, 7.42], "O51": [1.6, 6.89, 7.17], "O52": [6.26, 4.65, 7.89], "O53": [5.37, 1.07, 2.92], "O54": [9.03, 4.99, 6.86], "O55": [10.57, 6.73, 1.85], "O56": [10.1, 6.87, 8.51], "O57": [10.09, 3.06, 0.39], "O58": [6.09, 0.96, 6.67], "O59": [9.24, 8.35, 3.64], "O60": [0.41, 4.04, 2.4], "O61": [6.71, 10.44, 1.16], "O62": [7.72, 7.58, 1.28], "O63": [10.16, 8.82, 0.2], "O64": [8.83, 10.87, 4.72], "O65": [4.8, 6.33, 11.43], "O66": [9.67, 2.81, 5.3], "O67": [4.3, 3.73, 10.22], "O68": [3.55, 7.81, 4.91], "O69": [1.77, 8.99, 1.58], "O70": [2.76, 0.76, 2.15], "O71": [5.67, 1.89, 8.96], "O72": [5.43, 10.08, 8.53], "Zr73": [6.92, 5.76, 0.53], "Zr74": [5.48, 7.71, 4.08], "Zr75": [2.1, 3.29, 6.04], "Zr76": [3.45, 6.35, 6.39], "Zr77": [9.7, 1.86, 10.3], "Zr78": [2.2, 3.52, 9.95], "Zr79": [5.98, 2.73, 10.94], "Zr80": [10.01, 8.99, 7.95], "Zr81": [4.66, 10.47, 6.44], "Zr82": [8.51, 6.56, 3.11], "Zr83": [-0.11, 6.03, 6.3], "Zr84": [7.44, 0.43, 2.96], "Zr85": [0.94, 1.93, 1.68], "Zr86": [8.24, 5.58, 8.99], "Zr87": [4.92, 5.52, 9.45], "Zr88": [8.14, 9.26, 0.3], "Zr89": [8.09, 9.03, 5.37], "Zr90": [9.41, 3.56, 3.41], "Zr91": [4.7, 10.61, 1.38], "Zr92": [6.38, 8.25, 8.31], "Zr93": [7.22, 0.53, 8.55], "Zr94": [1.25, 6.65, 9.27], "Zr95": [5.25, 2.88, 7.09], "Zr96": [7.05, 5.39, 6.02], "Zr97": [2.51, 9.1, 3.61], "Zr98": [10.63, 8.91, 2.32], "Zr99": [10.33, 5.08, 0.46], "Zr100": [10.6, 0.93, 4.9], "Zr101": [3.9, 0.38, 9.58], "Zr102": [9.94, 3.18, 7.4], "Zr103": [0.9, 9.53, 11.03], "Zr104": [3.56, 7.54, 0.77], "Zr105": [1.12, 0.43, 8.23], "Zr106": [6.09, 3.96, 3.24], "Zr107": [1.28, 5.77, 3.23], "Zr108": [3.61, 1.68, 3.81]}}, "gap_in_hse06_ev": 5.35, "gap_in_r2scan_ev": 4.2, "levels": [{"charges": "+2/+1", "above_valence_edge_in_hse06_ev": 1.85, "below_conduction_edge_in_hse06_ev": 3.5, "above_valence_edge_in_r2scan_ev": 0.85}, {"charges": "+1/0", "above_valence_edge_in_hse06_ev": 1.04, "below_conduction_edge_in_hse06_ev": 4.31, "above_valence_edge_in_r2scan_ev": 0.37}, {"charges": "+2/0", "above_valence_edge_in_hse06_ev": 1.45, "below_conduction_edge_in_hse06_ev": 3.9, "above_valence_edge_in_r2scan_ev": 0.61}], "vertical_levels": [{"from_charge": "+1", "to_charge": "0", "above_valence_edge_in_hse06_ev": 2.86, "below_conduction_edge_in_hse06_ev": 2.49}], "u_by_charge_in_hse06_ev": {"+1": -0.81}, "states_in_hse06": [{"charge": "+2", "unpaired_electrons": 0, "carriers": "bound", "lowest_of_the_charges_tried_at_fermi_levels": "below 1.45 eV", "correction_included_in_hse06_ev": 0.32, "new_bonds_between_anions": ["O31–O67 at 1.45 Å"], "trapped_pairs": [{"what": "two holes, in a new bond", "mainly_on": [{"atom": "O31", "bonds": "O at 1.45, Zr at 2.21, Zr at 2.40, Zr at 2.75 Å"}, {"atom": "O67", "bonds": "O at 1.45, Zr at 2.22, Zr at 2.31, Zr at 2.36 Å"}]}], "unpaired_electrons_tried_in_either_method": [0], "starts": {"HSE06": 2, "r²SCAN": 12}, "largest_force_ev_per_angstrom": 0.041, "relaxed_positions_of_atoms_that_moved_over_0.15_angstrom": {"O3": [8.93, 1.53, 7.99], "O7": [7.95, 9.3, 9.62], "O9": [5.71, 8.81, 6.19], "O10": [7.75, 1.3, 10.57], "O12": [6.55, 4.52, 10.28], "O14": [4.68, 1.22, 11.28], "O17": [2.09, 2.98, 0.46], "O26": [-0.12, 10.18, 6.89], "O27": [3.11, 10.67, 7.82], "O31": [3.52, 2.42, 9.08], "O32": [1.79, 2.45, 4.18], "O38": [7.99, 9.69, 7.26], "O39": [2.74, 6.21, 2.06], "O41": [8.62, 5.91, 10.91], "O43": [2.8, 5.41, 9.42], "O67": [4.17, 3.38, 9.95], "O71": [6.07, 2.14, 8.86], "Zr78": [1.96, 3.59, 10.13], "Zr79": [6.14, 2.61, 10.88], "Zr80": [9.77, 8.92, 8.16], "Zr101": [3.87, 0.14, 9.75], "Zr105": [0.96, 0.29, 8.19]}}, {"charge": "+1", "unpaired_electrons": 1, "carriers": "bound", "correction_included_in_hse06_ev": 0.07, "atoms_with_most_spin": [{"atom": "O31", "spin": 0.71, "bonds": "Zr at 2.17, Zr at 2.26, Zr at 2.75 Å"}, {"atom": "O67", "spin": 0.26, "bonds": "Zr at 2.12, Zr at 2.13, Zr at 2.14 Å"}], "other_minima": [{"uncorrected_energy_over_this_in_hse06_ev": 0.33, "unpaired_electrons": 1}], "unpaired_electrons_tried_in_either_method": [1], "starts": {"HSE06": 6, "r²SCAN": 7}, "largest_force_ev_per_angstrom": 0.02, "relaxed_positions_of_atoms_that_moved_over_0.15_angstrom": {"O7": [7.94, 9.32, 9.63], "O26": [-0.13, 10.19, 6.9], "O27": [3.08, 10.55, 7.77], "O31": [3.28, 2.19, 8.84], "O32": [1.8, 2.46, 4.15], "O38": [7.99, 9.7, 7.27], "O71": [5.95, 2.09, 8.88], "Zr80": [9.77, 8.93, 8.15], "Zr101": [3.86, 0.18, 9.7], "Zr105": [0.96, 0.3, 8.18]}}, {"charge": "0", "unpaired_electrons": 0, "lowest_of_the_charges_tried_at_fermi_levels": "above 1.45 eV", "unpaired_electrons_tried_in_either_method": [0], "starts": {"HSE06": 2, "r²SCAN": 3}, "largest_force_ev_per_angstrom": 0.024, "relaxed_positions_of_atoms_that_moved_over_0.15_angstrom": {"O32": [1.77, 2.44, 4.22]}}]}